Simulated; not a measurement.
{"formula": "K3NaCr2O8", "space_group": "C2/c", "property": "effective masses", "method": {"name": "r²SCAN without spin–orbit coupling or phonons, as the bare bands' conductivity masses, averaged over each edge's carriers at 300 K", "program": "The DFT code and BoltzTraP2 26.3.1"}, "notes": ["A carrier's mass is the harmonic mean over directions.", "The distance to the next band is the least at one k-point, among the states within 0.1 eV of the edge.", "Values are capped at 50 mₑ. A heavier mass is only rough, and the interpolation's noise can make it far too light.", "Coordinates of k are in the reciprocal axes of the conventional cell.", "The remaining notes are on the crystal's structure and ground state.", "In a chromate or an alkali metal's vanadate, the gap in r²SCAN can be too wide, as four were by 15 to 23% in our tests."], "caution": "Some of these results are doubtful; see the notes after them.", "structure": {"cell": {"a": 10.059, "b": 5.83, "c": 14.971, "beta": 89.75}, "sites": [["K", "4e", 0, 0.0564, 0.25], ["K", "8f", 0.172, 0.4796, 0.5858], ["Na", "4a", 0, 0, 0], ["Cr", "8f", 0.1625, 0.4832, 0.8644], ["O", "8f", 0.0829, 0.2416, 0.8836], ["O", "8f", 0.0826, 0.306, 0.4149], ["O", "8f", 0.1718, 0.4613, 0.2583], ["O", "8f", 0.1876, 0.0336, 0.092]], "relaxed_in": "r²SCAN", "starting_structure": "a measured one from the Crystallography Open Database"}, "values": {"electron_mass_mₑ": 7.0, "electron_masses_by_direction_mₑ": {"along a": 4.6, "along b": 5.0, "along c": "over 50"}, "electron_density_of_states_mass_mₑ": 7.2, "effective_density_of_conduction_states_at_300_K_per_cm3": 4.8e+20, "conduction_bottom_at": "zone-boundary point k = (0.5, 0.5, 0.5)", "distance_to_the_next_conduction_band_eV": 0.01, "hole_mass_mₑ": 10, "hole_masses_by_direction_mₑ": {"along a": 7.2, "along b": 10, "along c": 16}, "hole_density_of_states_mass_mₑ": 16, "effective_density_of_valence_states_at_300_K_per_cm3": 1.6e+21, "valence_top_at": "Γ", "distance_to_the_next_valence_band_eV": 0.0}, "ground_state": {"method": "r²SCAN", "program": "dft", "energy_above_hull_meV_per_atom": 0, "magnetic_order": "none"}, "notes_on_the_results": {"notes": ["Electrons, whose edge lies at the zone-boundary point k = (0.5, 0.5, 0.5): 4.62 mₑ along a, 5.05 along b and 59 along c, with a harmonic mean of 6.96. Their density-of-states mass, with all bands and valleys, is 7.16 mₑ. At the edge's own wavevector, the next band lies 0.13 eV higher. Among the states within 0.1 eV of the edge, that vertical distance falls to about 0.01 eV."], "on_the_method": {"known_error": "We have no test on bands as narrow as its electrons' and holes', whose masses depend strongly on the functional, and whose real carriers often hop as small polarons."}}, "run_times": {"this_property": ["r²SCAN single point with band energies, 5 runs (28 atoms, 24 k-points): from 12 s (bands at 39 k-points) to 59 s (bands at 320 k-points) on 16 vCPUs (AMD EPYC), summing to 3.7 min.", "BoltzTraP2, band interpolation and Boltzmann transport (28 atoms, 20 bands, 518 irreducible k-points): 11 s on 4 vCPUs (Intel Xeon).", "Together these used 59 vCPU-minutes."]}}